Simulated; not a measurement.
{"formula": "Ti3Ta2Nb2", "space_group": "C2/m", "property": "orbital make-up of the electronic states", "method": {"name": "r²SCAN, with Löwdin's projections of the states", "program": "our DFT code", "known_error": "In our tests on 61 crystals, our DFT code and VASP agreed within 0.05 eV on a centre and 1 point on a share nine times in ten, but another choice of orbitals often changes a share by 10 to 60% of itself, and typically moves a centre by 0.1 eV, or by 0.3 for an early metal's d and 0.7 for a metal's p."}, "notes": ["Our DFT code projects the states on free atoms' orbitals, made orthogonal by Löwdin's method, and our own script averages over energy, so counts and shares are approximate.", "A shell's centre is the mean energy of the middle 80% of its filled states, over all its element's atoms, and its marks are the means around their 10% and 90% points. Its count includes its share of the bonds, so a formally empty shell has one too.", "Energies are from the Fermi level, and states are counted down to −17 eV. A shell may have gaps between its marks, so its centre is a mean and needn't be a level. Weight in a distant band can pull a mark far out, and the centre too.", "Densities of states are of both spins, and are converged to about 5%, except beside narrow peaks and in dips. Those at the Fermi level are averaged over about 0.1 eV, so beside a steep edge they take in its tail.", "The rest of the states lies in shells that aren't named, such as most elements' outer s, or in no orbital, as between the atoms. Most metals' empty p shells aren't projected on, so their neighbours' counts and shares take in part of that weight.", "These states are calculated without spin–orbit coupling, which would split Ta 5d.", "The remaining notes are on the crystal's structure and ground state.", "r²SCAN can give a metal moments that are too large, or that the real one lacks, and can choose the wrong order."], "caution": "The crystal's structure or ground state is in some doubt; see the notes after the results.", "structure": {"cell": {"a": 10.304, "b": 3.302, "c": 7.4, "beta": 98.82}, "sites": [["Ti", "2a", 0, 0, 0], ["Ti", "4i", 0.2838, 0, 0.8558], ["Ta", "4i", 0.4348, 0, 0.2886], ["Nb", "4i", 0.1463, 0, 0.4318]], "relaxed_in": "r²SCAN", "starting_structure": "a calculated one from the Alexandria database"}, "values": {"filled_shells": {"Ti 3d": {"electrons_per_atom": 2.8, "centre_eV": -1.13, "lower_mark_eV": -2.8, "upper_mark_eV": -0.2}, "Ta 5d": {"electrons_per_atom": 4.1, "centre_eV": -1.65, "lower_mark_eV": -3.2, "upper_mark_eV": -0.4}, "Nb 4d": {"electrons_per_atom": 4.4, "centre_eV": -1.73, "lower_mark_eV": -3.4, "upper_mark_eV": -0.4}}, "states_at_the_fermi_level_per_eV_per_atom": 1.24, "mean_states_per_eV_per_atom_in_ranges_from_the_fermi_level": {"−1.5 to 0 eV": 1.53, "−0.3 to 0 eV": 1.37, "0 to 0.3 eV": 1.28, "0 to 1.5 eV": 0.89}, "shares_at_the_fermi_level_percent": {"Ti 3d": 42, "Ta 5d": 21, "Nb 4d": 21, "the rest": 15}, "states_at_the_fermi_level_per_eV_per_atom_of_its_element": {"Ti 3d": 1.23, "Ta 5d": 0.93, "Nb 4d": 0.9}}, "ground_state": {"method": "r²SCAN", "program": "our DFT code", "energy_above_hull_meV_per_atom": 55, "magnetic_order": "antiferromagnetic"}, "notes_on_the_results": {"notes": ["Within 1.5 eV of the Fermi level the density of states, per eV and atom and averaged over about 0.1 eV, is highest (1.71) at −1.25 eV. It stays above half of that from −1.53 to +0.88 eV, which reaches beyond those 1.5 eV. Within 1.5 eV of the Fermi level it is lowest (0.40) at +1.30 eV.", "The remaining notes are on the crystal's structure and ground state.", "In its magnetic order, a distortion strains the crystal by up to 1.3%, which is averaged out in the structure that is given."]}, "run_times": {"this_property": ["Our DFT code, r²SCAN single point with density of states (14 atoms, 210 k-points, 1,287-point k-mesh for the density of states, spin-polarised): 4.5 min on 16 vCPUs (AMD EPYC)."]}}